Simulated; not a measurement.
{"formula": "BaInGaF6", "space_group": "P3m1", "property": "spin–orbit splittings at the band edges", "method": {"name": "r²SCAN with spin–orbit coupling", "program": "dft", "known_error": "In our tests on 11 semiconductors with no atom heavier than tellurium, r²SCAN's split-off energies were typically 5% under the measured ones (in Carrier and Wei, arXiv:cond-mat/0403409), while its gaps are usually too narrow, and its spin splittings have had only one test against measurement (Sakano et al., arXiv:1205.3005)."}, "notes": ["The bands, and so the gap, were made self-consistent with spin–orbit coupling, with no atom moved.", "The remaining notes are on the crystal's structure and ground state.", "The gap of a halide in r²SCAN is typically 25 to 35% too narrow, by our tests."], "structure": {"cell": {"a": 5.736, "c": 4.709}, "sites": [["Ba", "1a", 0, 0, 0], ["In", "1b", "1/3", "2/3", 0.4682], ["Ga", "1c", "2/3", "1/3", 0.6732], ["F", "3d", 0.5093, 0.4907, 0.9032], ["F", "3d", 0.8302, 0.1698, 0.4653]], "relaxed_in": "r²SCAN", "starting_structure": "a calculated one from the Alexandria database"}, "values": {"r²SCAN_gap_without_the_coupling_eV": 4.15, "r²SCAN_gap_with_the_coupling_eV": 4.14, "valence_top_at": "H", "conduction_bottom_at": "A", "valence_spin_splitting_meV": 2, "conduction_spin_splitting_meV": 0, "conduction_spin_splitting_coefficient_α_eV_Å": "under 0.05"}, "ground_state": {"method": "r²SCAN", "program": "dft", "energy_above_hull_meV_per_atom": 43, "magnetic_order": "none"}, "notes_on_the_results": {"notes": ["Without the coupling, neither edge is a threefold level that lies clear of the other bands, so no split-off energy is given.", "Spins at the valence edge: the band's two branches lie 2.2 meV apart. The edge is a valley away from the k-points at which time reversal makes them meet, so it has no linear coefficient.", "Spins at the conduction edge: the band's two branches lie within 1 meV of each other. Near A they have no splitting that is linear in k, or one with a coefficient under 0.05 eV Å. The fit gives about 0.017, which is too small to be resolved here."]}, "run_times": {"this_property": ["r²SCAN+SOC single point with band energies (9 atoms, 80 k-points, with a search for the band edges over many further k-points): 12 s on 16 vCPUs (AMD EPYC)."]}}